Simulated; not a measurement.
{"formula": "Zr3NiRh2", "space_group": "Cmmm", "property": "electric field gradients and quadrupole couplings", "method": {"name": "r²SCAN", "program": "our DFT code", "known_error": "In our tests on 74 crystals, 83 quadrupole couplings of various elements lay typically 10% from the measured ones, and within 25% four times in five, though small ones can be far off."}, "notes": ["The gradients are for atoms at rest. Vzz is the tensor's principal value of largest size. A coupling is the size of eQVzz/h, for the isotope's tabulated quadrupole moment Q (Stone, IAEA, INDC(NDS)-0833, 2021). A site's number counts its element's sites in the structure's order.", "The gradient at Ni is less sure than the known error says. In our repeats of gradients over 0.3 × 10²¹ V/m² that passed our other checks, our DFT code's and VASP's sizes differed by over a quarter at 17 of 48 sites of Ni and 12 of 44 of Ir, against 4% of all others."], "caution": "Some of these results are doubtful; see the notes after them.", "structure": {"cell": {"a": 4.616, "b": 13.891, "c": 3.223}, "sites": [["Zr", "2a", 0, 0, 0], ["Zr", "4i", 0, 0.3381, 0], ["Ni", "2c", 0.5, 0, 0.5], ["Rh", "4j", 0, 0.1698, 0.5]], "relaxed_in": "r²SCAN", "starting_structure": "a calculated one from the Alexandria database"}, "values": {"sites": {"Zr1": {"Vzz_1e21_V_per_m2": -1.72, "asymmetry": 0.47, "isotope": "91Zr", "quadrupole_coupling_size_MHz": 7.31, "highest_NQR_line_MHz": 2.11}, "Zr2": {"Vzz_1e21_V_per_m2": -1.06, "asymmetry": 0.54, "isotope": "91Zr", "quadrupole_coupling_size_MHz": 4.52, "highest_NQR_line_MHz": 1.29}, "Ni": {"Vzz_1e21_V_per_m2": -1.71, "asymmetry": 0.52, "Vzz_axis": "along c", "isotope": "61Ni", "quadrupole_coupling_size_MHz": 6.71, "highest_NQR_line_MHz": 3.5}, "Rh": {"Vzz_1e21_V_per_m2": -1.62, "asymmetry": 0.34}}}, "ground_state": {"method": "r²SCAN", "program": "our DFT code", "energy_above_hull_meV_per_atom": 95, "magnetic_order": "none", "kind_of_order_is_decided_in_this_method": false}, "notes_on_the_results": {"notes": ["By Löwdin's projections, Ni's d orbitals hold 8.85 electrons, and dxy + dx²−y² − (dxz + dyz)/2 − dz² is 0.00, with z along the axis of Vzz. These counts move charge from anions to cations, so they compare only between sites with like neighbours, and to about 0.03 electron. A positive imbalance makes Vzz more positive, but uneven p orbitals, which aren't counted, often outweigh it.", "At Zr1, Zr2 and Rh, a coarser mesh of k-points may change the gradient by up to a quarter, or by 0.04 × 10²¹ V/m² where it is small."]}, "run_times": {"this_property": ["Our DFT code, r²SCAN single point with electric field gradients (6 atoms, 3,900 k-points): 14 s on 16 vCPUs (Intel Xeon).", "Our DFT code, r²SCAN single point with electric field gradients (6 atoms, 1,800 k-points): 56 s on 4 vCPUs (Intel Xeon).", "Our DFT code, r²SCAN single point (6 atoms, 864 k-points): 14 s on 4 vCPUs (AMD EPYC).", "Together these used 8.4 vCPU-minutes."]}}